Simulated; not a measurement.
{"formula": "Ca2MnIrO6", "space_group": "P2_1/m", "property": "a calculation that gave no result", "of": {"calculation": "magnetocrystalline anisotropy", "settings": {"functional": "r2SCAN", "self-consistent": false}}, "method": {"name": "magnetocrystalline anisotropy, for the crystal as relaxed in r²SCAN+U (U = 1.7 eV on Mn)", "program": "dft"}, "notes": ["The remaining notes are on the crystal's structure and ground state.", "The magnetic orders were compared without spin–orbit coupling, which is strong on Ir, and can change which is lowest.", "r²SCAN+U can choose the wrong magnetic order, or give one to a crystal that really has none."], "caution": "The crystal's structure or ground state is in some doubt; see the notes after the results.", "structure": {"cell": {"a": 5.364, "b": 7.535, "c": 5.634, "beta": 91.78}, "sites": [["Ca", "2e", 0.0202, 0.25, 0.4288], ["Ca", "2e", 0.4938, 0.25, 0.9475], ["Mn", "2a", 0, 0, 0], ["Ir", "2d", 0.5, 0, 0.5], ["O", "2e", 0.6148, 0.25, 0.544], ["O", "2e", 0.9149, 0.25, 0.0273], ["O", "4f", 0.2164, 0.0502, 0.6881], ["O", "4f", 0.3003, 0.0502, 0.2007]], "relaxed_in": "r²SCAN+U (U = 1.7 eV on Mn)", "starting_structure": "a calculated one from the Open Quantum Materials Database"}, "ground_state": {"method": "r²SCAN+U", "program": "dft", "energy_above_hull_meV_per_atom": 33, "magnetic_order": "ferrimagnetic"}, "notes_on_the_results": {"notes": ["The anisotropy is not settled, since the spins' response to spin–orbit coupling comes out unstable. An unstable response may be the method's fault, or the calculated collinear order may be no minimum.", "The remaining notes are on the crystal's structure and ground state.", "The crystal has moments on Ir, which has no U, and in our tests on such compounds so narrow a gap in r²SCAN+U was typically a seventh of HSE06's."]}, "run_times": {"this_calculation": ["r²SCAN single point with force-theorem magnetic anisotropy, stopped by an error, 3 runs (20 atoms, 64 k-points, spin-polarised): 45 to 90 s each on 16 vCPUs (Intel Xeon), summing to 3.2 min."]}}